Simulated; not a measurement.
{"step": "Ir(CH2CHCH2)(CO)3* → Ir(CH2CHCH2)(CO)2* + CO*", "covered_by": "O*, 12 in the cell, or 7.4 a nm²", "face": "Ir(111)", "about": "Part of a network of reactions for the thermal atomic layer deposition of Ir on itself. The slab was cut from the crystal at rev-vdW-DF2's lattice (a = 3.859 Å), and is 11.1 Å thick, with its lowest 67% of atoms held. In rev-vdW-DF2's tests of this slab with Cl, CO and an adatom, a finer k-mesh than the energies' moved an energy of adsorption by up to 0.02 eV (1.0%), a wider cell (where the site was the same) by 0.05 eV (2.3%), and more held layers by 0.06 eV (2.9%), where the percentages are of those energies' mean size.", "method": "Plane-wave PAW DFT in our DFT code. rev-vdW-DF2 made the structures and vibrations, from starts that learned potentials proposed, and r²SCAN+rVV10, optB88-vdW and RPBE are single points on those structures. optB88-vdW is close kin to rev-vdW-DF2, so their agreement shows little. RPBE has no dispersion, so it binds large fragments too weakly, to the slab and to each other. A star marks what is adsorbed. Energies are electronic, with no zero-point energy unless they say so. PET-MAD ran with D3 dispersion. The slab is Ir150, with its lowest 100 atoms held, in a cell of 1.61 nm² by 30 Å, with a dipole correction. Its k-mesh is 2×2 shifted for structures and 3×3 shifted for energies, which are extrapolated from a Gaussian smearing of 0.2 eV. Each energy had a search for lower electronic states. rev-vdW-DF2's also tested for a magnet, and the other methods have spin only where it found one. In a bond or a structure the slab's atoms are marked (s) and the layer's (l), and z is from the slab's highest atom under the layer alone. Atoms count as bonded within 1.22 times the sum of their covalent radii plus 0.1 Å, and hollows of different stacking aren't told apart. Wavenumbers are with the slab held still, so by the reduced mass the stretch of a bond to one of its atoms is too low, by up to about half where that atom is much the lighter. The layer is held still too, so the stretch of a heavy atom's bond to one of its light atoms can be several times too low. The layer's copies are spectators, and whatever the equation names is added to them. Every structure has that same count, which stay whole on the slab but are arranged anew, and its energy is taken against the layer alone, as its own search arranged it, which needn't be the lowest way. What is added can squeeze the spectators into the rest of a small cell, which can cost more than on a wide face at this coverage. Only a metal atom that is added, bare or in a complex, may bond to spectators, and not if one of its ligands is their like. Any other bond to one counts as another species, and so as another step. Whether such a layer would form, or last at a process's temperature, isn't tested here. Each reactant and product is at its lowest found, in a cell of its own with the whole layer. But Ir(CH2CHCH2)(CO)3* was sought by landing the free molecule, so a lower form may lie behind a barrier. A path may pass through such a form, and the values still count from the given one.", "the_layer_alone_in_rev-vdW-DF2": {"copies_by_their_bonds": {"O to 3 Ir": 12}}, "search": "The learned potential PET-MAD began 18 scans and 40 guesses with the bonds half made, tried tops in 80 further arrangements of the spectators, and refined the lowest. Another search began from a low pose of Ir(CH2CHCH2)(CO)3* that DFT had relaxed. DFT tried only the lowest few paths, and a lower one may exist. Moves between sites, of the spectators too, are taken to be faster than the step.", "known_errors": ["Against 15 barriers of small molecules on Ru, Rh, Ir and NiAl, derived from measurements (three are those of functionals that match molecular beams, one of them RPBE), the mean absolute error was 0.41 eV (46% of the mean size) in rev-vdW-DF2, 0.50 (55%) in r²SCAN+rVV10, 0.35 (39%) in optB88-vdW and 0.16 (18%) in RPBE. On average rev-vdW-DF2 put the 7 from the gas 0.56 eV (77%) too low, the 5 splittings on the surface 0.29 eV (31%) too low and the 3 recombinations 0.28 eV (22%) too high. In rev-vdW-DF2, 29 differences between them of over 0.2 eV (0.87 on average) were 58% off, and 86% had the right sign. So rev-vdW-DF2 missed our pass mark (0.2 eV and 25%, with differences under 50% off and 85% right in sign). RPBE met it. Trends between faces are barely tested. No measured case had a halogen, a precursor or a large ligand, or was on Mo or a silicide.", "In all 26 whole reactions that were checked against tabulated enthalpies (of metal halides, carbonyls and RuO₄), all four methods put the way from the gaseous precursor to the film too far uphill, by a mean 1.6 to 1.9 eV a molecule (47% to 57% of the mean size). Their spread doesn't show this error, and how it's shared among the steps is unknown.", "That check is of clean faces. Among spectators only two values were checked, water's binding among O on Ru and CO's barrier to burning among O on Rh (with 0.44 of a layer, against the measured 0.5), and the mean absolute error was 0.18 eV (20% of the mean size) in rev-vdW-DF2, 0.33 (37%) in r²SCAN+rVV10, 0.18 (21%) in optB88-vdW and 0.27 (30%) in RPBE. These are too few for a pass.", "A lower arrangement may exist. A fragment that is no step's reactant has seldom had such a start.", "Of 161 random states and tops on covered faces, a search twice as long from another seed found one lower by over 0.1 eV for 29 (18%), by 1.12 eV at most, and only a higher one for 25. It found one for 1 of the 2 that had none.", "In 14 random cases with no spin in the narrower cells, VASP's r²SCAN+rVV10 gave the saddles' heights over their two ends within 0.008 eV of this program's on average (1.0% of their mean size), and 0.04 eV at worst."], "outcome": "The top is a saddle that was converged on DFT's forces, with a negative curvature along its mode. DFT relaxations from its two sides gave the structures before and after it. Those could stop at 0.05 eV/Å, so either may be a shelf and no true minimum.", "top_above_the_reactants_eV": {"covered": {"rev-vdW-DF2": 0.07, "r²SCAN+rVV10": 0.07, "optB88-vdW": 0.05, "RPBE": 0.02, "range": "0.05 eV, of values near zero (0.02 eV without RPBE)"}, "clean": {"rev-vdW-DF2": 0.07, "r²SCAN+rVV10": 0.09, "optB88-vdW": 0.05, "RPBE": 0.0}}, "top_above_the_free_molecule_eV": {"covered": {"rev-vdW-DF2": -2.51, "r²SCAN+rVV10": -3.15, "optB88-vdW": -2.4, "RPBE": -0.17, "range": "2.98 eV, 145% of their mean size (0.75 eV without RPBE)", "signs": "agree"}, "clean": {"rev-vdW-DF2": -3.84, "r²SCAN+rVV10": -4.48, "optB88-vdW": -3.73, "RPBE": -1.8}}, "rise_of_the_top_from_the_clean_face_eV": {"rev-vdW-DF2": 1.33, "r²SCAN+rVV10": 1.33, "optB88-vdW": 1.33, "RPBE": 1.63, "range": "0.30 eV, 21% of their mean size (0.00 eV without RPBE)", "signs": "agree"}, "entrance": "PET-MAD pressed the molecule through the layer onto the slab and lifted it off in several ways, and DFT relaxed only the highest point of the lowest one or two, with the height of its centre held and springs that keep its bonds from stretching far, which can raise it. A point whose layer then moved by over 0.8 Å is passed over, so the easiest way in may be lower. It lay 4.0 Å from the slab, and at -0.37 eV against the free molecule in rev-vdW-DF2. So no clear barrier over the gas was seen, but the potential may hide one further in.", "rates": {"about": "By transition-state theory, at kT/h over the highest in free energy of the top and the two sides, with no tunnelling, diffusion or count of equivalent paths. Where two fragments meet, a constant is per site, and is to be multiplied by both coverages. The adsorbate's atoms vibrate harmonically on a rigid slab, with imaginary modes and those under 50 cm⁻¹ raised to that, which understates the entropy of what is loosely bound. They leave out the layer's own vibrations and the entropy of its arrangements. The products apart have no energy here, so no rise to them is counted.", "°C": [200, 300, 400], "forward": {"rev-vdW-DF2_zero_point_change_to_the_top_eV": -0.01, "rev-vdW-DF2_prefactor_over_the_top_at_300_°C_per_s": "7.2e+12", "log10_rate_constant_per_s": {"rev-vdW-DF2": [12.3, 12.4, 12.5], "r²SCAN+rVV10": [12.2, 12.3, 12.4], "optB88-vdW": [12.5, 12.6, 12.6], "RPBE": [12.7, 12.8, 12.8], "range": [0.5, 0.5, 0.4], "range_without_RPBE": [0.3, 0.3, 0.2]}}, "from_the_gas": {"about": "Of an ideal gas that is trapped at every collision, and then either leaves or takes this step, on 15 sites a nm². It assumes a free way to where the path begins, which may be a ready hole in the layer, so the real chance may be orders of magnitude lower.", "collisions_per_site_and_s_at_10_Pa": [4500.0, 4100.0, 3800.0], "log10_chance_per_collision_if_the_way_in_is_free": {"rev-vdW-DF2": [0.0, 0.0, 0.0], "r²SCAN+rVV10": [0.0, 0.0, 0.0], "optB88-vdW": [0.0, 0.0, 0.0], "RPBE": [-6.7, -6.9, -6.9], "range": [6.7, 6.9, 6.9], "range_without_RPBE": [0.0, 0.0, 0.0]}}}, "in_rev-vdW-DF2": {"apart": {"Ir(CH2CHCH2)(CO)3*": "Ir to 3 Ir; C to 1 Ir (×2); C to 3 Ir"}, "along_the_path": {"before": {"eV_against_the_top_on_the_structures_mesh": -0.06, "parting_Ir1–O15_Å": 2.35, "bonded": "Ir to 3 Ir; C to 1 Ir (×2); C to 3 Ir"}, "top": {"eV_against_the_top_on_the_structures_mesh": 0.0, "parting_Ir1–O15_Å": 2.74, "bonded": "Ir to 3 Ir; C to 1 Ir (×2); C to 3 Ir"}, "after": {"eV_against_the_top_on_the_structures_mesh": -0.2, "parting_Ir1–O15_Å": 3.62, "bonded": "Ir to 3 Ir; C to 1 Ir (×2); C to 2 Ir"}}, "at_the_top": {"bonds_to_the_slab_Å": {"Ir1–Ir(s)": [2.7, 2.79, 2.8], "C10–Ir(s)": [2.01], "C12–Ir(s)": [2.03], "C14–Ir(s)": [2.02, 2.04, 2.4]}, "own_bonds_Å": {"Ir1–C2": 2.25, "Ir1–C5": 2.2, "C2–C5": 1.41, "Ir1–C7": 2.2, "C5–C7": 1.43, "Ir1–C10": 2.09, "C10–O11": 1.18, "Ir1–C12": 1.97, "C12–O13": 1.19, "C14–O15": 1.2}, "bader_charge_e": -0.14, "bader_charges_e": {"Ir1": 0.5, "C2": -0.09, "C5": -0.05, "C7": -0.11, "C10": 0.84, "O11": -1.06, "C12": 0.84, "O13": -1.08, "C14": 0.72, "O15": -1.08}, "work_function_eV": {"the_layer_alone": 6.26, "with_it": 5.66}, "wavenumbers_cm-1": "103i 55 66 72 75 110 128 140 162 194 236 271 300 318 353 383 396 432 435 443 457 469 494 529 584 800 809 909 965 976 996 1018 1199 1223 1393 1456 1489 1674 1785 1836 3031 3053 3103 3121 3147", "to_the_nearest_spectators_Å": ["C14–O(l) 2.99", "C14–O(l) 3.00", "C12–O(l) 3.06"], "structure_Å": "Ir1 0.00 0.00 2.24; C2 -0.37 0.32 4.45; H3 -0.07 1.28 4.87; H4 -1.42 0.06 4.53; C5 0.61 -0.68 4.24; H6 1.66 -0.45 4.47; C7 0.29 -1.82 3.45; H8 1.11 -2.47 3.13; H9 -0.68 -2.30 3.53; C10 -0.25 2.07 2.14; O11 -0.35 2.94 2.92; C12 -1.87 -0.58 2.01; O13 -2.73 -0.86 2.77; C14 2.79 0.38 1.40; O15 2.69 0.39 2.59; Ir(s) 1.19 -0.62 -0.10; Ir(s) -0.21 1.81 0.14; Ir(s) -1.58 -0.56 0.01; Ir(s) 3.89 -0.52 -0.03; Ir(s) 2.53 1.79 -0.05; O(l) 2.54 3.36 1.27; O(l) 5.26 -1.32 1.26; O(l) -4.34 1.05 1.23"}}, "notes": ["On the clean face, the Ir–O distance is already 2.39 Å in the minimum before the saddle, which is past what counts as a bond. "], "doubts": ["Some of these results are doubtful; see the notes after them."], "notes_on_the_results": {"doubts": ["Ir(CH2CHCH2)(CO)3* has a ligand that touches its Ir only by another atom than the usual C, which is 2.72 Å away.", "In rev-vdW-DF2 2 of 6 starts of Ir(CH2CHCH2)(CO)3* didn't stay as they were. The lowest of those became Ir(CH2CHCH2)(CO)2* + CO*, 0.44 eV above the given state, which may be short-lived.", "Ir(CH2CHCH2)(CO)3* on the clean face has a ligand that touches its Ir only by another atom than the usual C, which is 2.81 Å away.", "Ir(CH2CHCH2)(CO)3* on the clean face is 0.35 eV higher in rev-vdW-DF2 in the lowest pose found with no bond past the usual limit.", "In rev-vdW-DF2 2 of 6 starts of Ir(CH2CHCH2)(CO)3* on the clean face didn't stay as they were. The lowest of those became Ir(CH2CHCH2)(CO)2* + CO*, 0.31 eV below the given state, which may be short-lived.", "On PET-MAD 58 of 112 starts of Ir(CH2CHCH2)(CO)3* on the clean face broke up, so it may split as it lands. Its state is only the lowest that stayed whole."]}, "run_times": ["a search for a fragment's layers with the learned potential PET-MAD (179 atoms): 2,130 s on 16 vCPUs (AMD EPYC).", "anneals by molecular dynamics, and relaxations with a learned potential, and not DFT (162 atoms): 146 s on one shared H100.", "relaxations with a learned potential, and not DFT (162 atoms): 1 s on one shared H100.", "rev-vdW-DF2 relaxation of a slab in our DFT code, 4 runs (162 atoms): 179 to 242 s each on 16 vCPUs (AMD EPYC).", "a run of our DFT code that needed more memory, 3 runs (162 to 177 atoms): 199 to 503 s each on 16 vCPUs (AMD EPYC, Intel Xeon).", "rev-vdW-DF2 single point on a slab in our DFT code, with a search for lower electronic states, 3 runs (162 to 177 atoms): 768 to 1,369 s each on 32 vCPUs (AMD EPYC, Intel Xeon).", "a search for a fragment's poses with the learned potential PET-MAD (165 atoms): 4,742 s on 16 vCPUs (AMD EPYC).", "a search for a step's saddles with the learned potential PET-MAD, 3 runs (165 to 177 atoms): 2,236 to 3,386 s each on 16 vCPUs (AMD EPYC, Intel Xeon).", "a search for a fragment's poses among spectators with the learned potential PET-MAD (177 atoms): 2,349 s on 16 vCPUs (Intel Xeon).", "rev-vdW-DF2 search for a saddle and its ends in our DFT code, with the learned potential PET-MAD choosing the steps, 3 runs (177 atoms): 860 to 3,790 s each on 16 vCPUs (AMD EPYC, Intel Xeon).", "r²SCAN+rVV10 single point on a slab in our DFT code, with a search for lower electronic states, 2 runs (162 to 177 atoms): 582 to 1,589 s each on 16 vCPUs (AMD EPYC, Intel Xeon).", "optB88-vdW single point on a slab in our DFT code, with a search for lower electronic states, 2 runs (162 to 177 atoms): 315 to 422 s each on 16 vCPUs (AMD EPYC, Intel Xeon).", "RPBE single point on a slab in our DFT code, with a search for lower electronic states, 2 runs (162 to 177 atoms): 204 to 353 s each on 16 vCPUs (Intel Xeon).", "rev-vdW-DF2 single point on a slab in our DFT code, with a search for lower electronic states (162 atoms): 308 s on 16 vCPUs (Intel Xeon).", "rev-vdW-DF2 force constants of an adsorbate by finite differences in our DFT code, 3 runs (177 atoms): 1,533 to 2,476 s each on 16 vCPUs (AMD EPYC, Intel Xeon)."]}